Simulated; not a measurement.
{"formula": "CsSi3As3", "space_group": "Pbam", "property": "refractive index and optical absorption", "method": {"name": "r²SCAN+rVV10 by independent particles, moved to HSE06's gap, without excitons, local fields, phonons or spin–orbit coupling", "program": "dft", "known_error": "In our tests on 54 crystals with direct gaps over 1.2 eV, it missed the refractive index measured below the gap by 3% on average, while Abbe numbers were about a quarter too high, and absorption near the edge was often only half the measured."}, "notes": ["The onsets share the error of HSE06's gap. In our tests on 150 semiconductors to which it gave 1 to 4 eV, HSE06 missed the measured gap by 0.3 eV on average, and was up to about 1 eV too narrow in ionic ones.", "Coordinates of k are in the reciprocal axes of the conventional cell.", "The remaining notes are on the crystal's structure and ground state.", "The gap in r²SCAN+rVV10 is typically 20 to 30% too narrow, by our tests."], "caution": "Some of these results are doubtful; see the notes after them.", "structure": {"cell": {"a": 10.036, "b": 20.604, "c": 3.699}, "sites": [["Cs", "4g", 0.2202, 0.1935, 0], ["Si", "4g", 0.1123, 0.9861, 0], ["Si", "4g", 0.1733, 0.8767, 0], ["Si", "4h", 0.0921, 0.4656, 0.5], ["As", "4g", 0.0865, 0.3925, 0], ["As", "4h", 0.0975, 0.8186, 0.5], ["As", "4h", 0.2189, 0.0371, 0.5]], "relaxed_in": "r²SCAN+rVV10", "starting_structure": "a guess, made by putting other elements into another crystal's structure, and relaxing or resizing it with learned potentials"}, "values": {"refractive_index_at_long_wavelengths": 2.83, "electronic_permittivity": 8.01, "refractive_index_at_589_nm": 3.22, "refractive_index_at_589_nm_by_polarisation": {"along a": 3.19, "along b": 3.01, "along c": 3.43}, "birefringence_at_long_wavelengths": 0.287, "birefringence_at_589_nm": 0.421, "abbe_number": null, "onset_of_direct_absorption_at_1_per_μm_eV": 1.94, "onset_above_band_gap_eV": 0.09, "onset_of_direct_absorption_at_10_per_μm_eV": 2.56, "direct_absorption_at_589_nm_per_μm": 1.5, "efficiency_of_an_ideal_solar_cell_0.5_μm_thick_by_direct_absorption_percent": 21.2}, "ground_state": {"method": "r²SCAN+rVV10", "program": "dft", "energy_above_hull_meV_per_atom": 0, "magnetic_order": "none"}, "notes_on_the_results": {"notes": ["Every transition is moved up by 0.37 eV, which makes the least direct gap 1.87 eV, as in HSE06. That is also its band gap, to within 0.02 eV.", "The transition across r²SCAN+rVV10's least direct gap, at a point near k = (0.25, 0, 0), is weak: its Kane energy 2|p|²/m is 0.02 eV, as a mean over polarisations (0.05 along a, 0.00 along b and 0.00 along c). The first transition at that point whose mean Kane energy is 1 eV or more lies 1.34 eV higher.", "Some polarisation reaches 1 per μm at 1.90 eV, and at 2.21 eV all of them do, a spread of 0.31 eV. By axis, it is first reached at 1.90 eV along a, 2.02 eV along b and 2.15 eV along c.", "Up to 9 eV, the mean ε₂, smoothed by 0.1 eV, has peaks of 3.7 at 2.7 eV and 16 at 4.7 eV.", "Light of 589 nm lies above the direct gap, so the index there is the real part of a complex one, which we haven't tested and which can change fast with the wavelength. The mean index rises by 0.4080 from 656 to 486 nm, for an Abbe number of 5.4, which doesn't count, since the crystal absorbs at or near those wavelengths.", "Sunlight (AM1.5G) offers 18.3 mA/cm² above the band gap of 1.85 eV, of which a film 500 nm thick on a mirror, with no reflection at its front, absorbs 14.9. With only the radiative loss of a perfect absorber with that gap, a film's efficiency would be 21.2%."]}, "run_times": {"this_property": ["HSE06 single point with band energies (28 atoms, 18 k-points, bands at 10 k-points): 1.7 min on 32 vCPUs (Intel Xeon).", "r²SCAN+rVV10 single point with independent-particle optics (28 atoms, 20 k-points, 10-point k-mesh for the optics, 268 bands, k·p interpolation between the k-points): 4.8 min on 4 vCPUs (Intel Xeon).", "r²SCAN+rVV10 single point with independent-particle optics (28 atoms, 20 k-points, 1 k-point for the optics, 43 empty bands): 19 s on 16 vCPUs (AMD EPYC).", "Together these used 80 vCPU-minutes."]}}